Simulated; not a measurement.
{"material": "Mo(110) on Ni₂B(101) (CuAl₂ structure)", "family": "metal films on ceramics with which they would react", "design": {"metal": "Mo(110)", "substrate": "Ni2B(101)"}, "interface": "Mo(110) on Ni₂B(101) (CuAl₂ structure)", "metal_structure": "bcc", "model": "A clean film on a clean face, at 0 K. It is strained to a common cell with at least six of its atoms to a layer, and never to a smaller one or a multiple of that, even where the two lattices match, so it usually meets the face at many different sites. The work of adhesion is the work to part them, or twice the metal's surface energy if that is less. The contact angle follows from it by the Young–Dupré equation.", "method": "r²SCAN+rVV10 with PAW at 450 eV, in the DFT code. The learned potential PET-MAD searched for the face's reconstruction and the film's placing, and DFT relaxed the lowest that it found, with the ceramic's lower half held and the film's outer layers rigid. There is no dipole correction. Each material's crystal and surface energy, and an insulator's band edges, were calculated once beforehand, and aren't among this design's timed runs.", "check_against_measurements": {"summary": "This method failed its check. On 45 pairs that would react, changes in the work of adhesion were 1.3 J/m² from those of liquid drops, mostly read at second hand, where 0.45 was allowed and predicting none gives 0.94. Under half of the large changes had the right sign. The drops' works were divided by 0.78, for temperature. A real drop lies on the products of its reaction, while this film lies on the unreacted crystal. The angle was not scored, and the height and any barrier are unchecked.", "properties": {}}, "work_of_adhesion_J_per_m2": 4.88, "work_to_part_J_per_m2": 4.88, "work_to_part_before_sides_relax_J_per_m2": 5.39, "work_to_part_by_PET_MAD_J_per_m2": 4.15, "given_back_as_sides_relax_J_per_m2": {"film": 0.23, "ceramic": 0.28}, "contact_angle_degrees": 63, "metal_surface_energy_J_per_m2": 3.37, "ceramic_surface_energy_mean_of_both_faces_J_per_m2": 2.85, "first_layer_above_highest_ceramic_atom_angstrom": 1.79, "first_layer_to_nearest_ceramic_atom": {"Mo–Ni": {"least_angstrom": 2.31, "mean_angstrom": 2.47, "film_atoms": 9, "film_atoms_near_the_least": 8, "near_means_within_angstrom": 0.35}, "Mo–B": {"least_angstrom": 2.27, "mean_angstrom": 2.53, "film_atoms": 9, "film_atoms_near_the_least": 7, "near_means_within_angstrom": 0.35}}, "in_the_top_angstrom_of_a_cell_of_the_bare_face": "2 Ni and 1 B", "area_angstrom2": 63.6, "film_principal_strains": [0.0432, -0.0301], "angle_as_laid_between_film_shortest_in_plane_bond_and_face_shortest_repeat_degrees": 0.0, "k_mesh": [3, 3, 1], "crystals": ["Ni₂B is indexed in I4/mcm, with a = 4.919 Å, c = 4.199 Å, as DFT relaxed it. It started from the Crystallography Open Database's entry 1511265, which PET-MAD relaxed first."], "structure_relaxed_by_PET_MAD": {"cell_angstrom": [[8.126, 0.0, 0.0], [-2.17, 7.831, 0.0], [0.0, 0.0, 27.99]], "elements": ["Ni", "Ni", "Ni", "Ni", "B", "B", "B", "B", "Ni", "Ni", "Ni", "Ni", "Ni", "Ni", "Ni", "Ni", "B", "B", "B", "B", "Ni", "Ni", "Ni", "Ni", "Ni", "Ni", "Ni", "Ni", "B", "B", "B", "B", "Ni", "Ni", "Ni", "Ni", "Ni", "Ni", "Ni", "Ni", "B", "B", "B", "B", "Ni", "Ni", "Ni", "Ni", "Ni", "Ni", "Ni", "Ni", "B", "B", "B", "B", "Ni", "Ni", "Ni", "Ni", "Ni", "Ni", "Ni", "Ni", "B", "B", "B", "B", "Ni", "Ni", "Ni", "Ni", "Mo", "Mo", "Mo", "Mo", "Mo", "Mo", "Mo", "Mo", "Mo", "Mo", "Mo", "Mo", "Mo", "Mo", "Mo", "Mo", "Mo", "Mo", "Mo", "Mo", "Mo", "Mo", "Mo", "Mo", "Mo", "Mo", "Mo", "Mo", "Mo", "Mo", "Mo", "Mo", "Mo", "Mo", "Mo", "Mo"], "positions_angstrom": [[2.299, 3.397, 5.5], [1.214, 7.312, 5.5], [6.362, 3.397, 5.5], [5.277, 7.312, 5.5], [0.259, 2.906, 5.764], [-0.826, 6.822, 5.764], [4.322, 2.906, 5.764], [3.236, 6.822, 5.764], [1.258, 1.032, 5.913], [0.173, 4.948, 5.913], [5.321, 1.032, 5.913], [4.236, 4.948, 5.913], [3.277, 1.622, 6.981], [2.192, 5.538, 6.981], [7.34, 1.622, 6.981], [6.255, 5.538, 6.981], [-0.819, 3.727, 7.244], [-1.904, 7.643, 7.244], [3.244, 3.727, 7.244], [2.159, 7.643, 7.244], [1.209, 3.201, 7.56], [0.124, 7.116, 7.56], [5.272, 3.201, 7.56], [4.186, 7.116, 7.56], [1.206, 1.124, 8.609], [0.121, 5.039, 8.609], [5.269, 1.124, 8.609], [4.184, 5.039, 8.609], [3.243, 0.624, 8.866], [2.158, 4.539, 8.866], [7.306, 0.624, 8.866], [6.221, 4.539, 8.866], [3.185, 2.716, 9.126], [2.1, 6.631, 9.126], [7.248, 2.716, 9.126], [6.163, 6.631, 9.126], [1.138, 3.294, 10.233], [0.051, 7.194, 10.199], [5.187, 3.295, 10.247], [4.095, 7.197, 10.209], [2.179, 1.485, 10.481], [1.061, 5.387, 10.509], [6.225, 1.453, 10.486], [5.1, 5.341, 10.494], [0.142, 0.963, 10.726], [-0.958, 4.856, 10.729], [4.2, 0.954, 10.749], [3.082, 4.855, 10.754], [3.144, 2.78, 11.876], [2.023, 6.7, 11.871], [7.196, 2.794, 11.77], [6.043, 6.694, 11.694], [1.047, 2.294, 12.103], [-0.045, 6.198, 12.05], [5.173, 2.277, 12.092], [4.007, 6.156, 12.073], [2.151, 0.512, 12.303], [1.019, 4.388, 12.409], [6.14, 0.462, 12.349], [4.998, 4.329, 12.457], [0.06, 0.956, 13.475], [-1.098, 5.017, 13.471], [4.224, 1.15, 13.621], [2.957, 5.006, 13.662], [0.047, 3.118, 13.697], [-1.154, 7.035, 13.427], [3.955, 3.233, 14.108], [2.884, 7.056, 13.783], [1.994, 2.44, 13.908], [0.771, 6.644, 13.903], [6.242, 2.613, 13.887], [4.971, 6.557, 13.803], [3.942, 7.95, 15.686], [6.135, 9.742, 15.802], [4.686, 5.18, 15.789], [6.876, 7.035, 15.688], [9.028, 8.771, 15.857], [3.096, 10.47, 15.986], [7.659, 4.387, 15.775], [9.968, 6.188, 15.942], [10.593, 3.632, 15.979], [2.446, 8.339, 18.05], [4.679, 10.083, 18.042], [3.23, 5.78, 18.054], [5.406, 7.472, 17.971], [7.616, 9.202, 18.022], [3.882, 3.124, 18.091], [6.151, 4.872, 17.988], [8.354, 6.597, 18.019], [9.075, 4.011, 18.049], [3.932, 7.915, 20.267], [6.158, 9.655, 20.267], [4.655, 5.305, 20.267], [6.881, 7.045, 20.267], [9.108, 8.785, 20.267], [3.208, 10.525, 20.267], [7.605, 4.434, 20.267], [9.831, 6.175, 20.267], [10.554, 3.564, 20.267], [2.457, 8.35, 22.49], [4.683, 10.09, 22.49], [3.18, 5.74, 22.49], [5.407, 7.48, 22.49], [7.633, 9.22, 22.49], [3.904, 3.13, 22.49], [6.13, 4.87, 22.49], [8.356, 6.61, 22.49], [9.08, 4.0, 22.49]]}, "structure_relaxed_by_DFT": {"cell_angstrom": [[8.126, 0.0, 0.0], [-2.17, 7.831, 0.0], [0.0, 0.0, 27.99]], "elements": ["Ni", "Ni", "Ni", "Ni", "B", "B", "B", "B", "Ni", "Ni", "Ni", "Ni", "Ni", "Ni", "Ni", "Ni", "B", "B", "B", "B", "Ni", "Ni", "Ni", "Ni", "Ni", "Ni", "Ni", "Ni", "B", "B", "B", "B", "Ni", "Ni", "Ni", "Ni", "Ni", "Ni", "Ni", "Ni", "B", "B", "B", "B", "Ni", "Ni", "Ni", "Ni", "Ni", "Ni", "Ni", "Ni", "B", "B", "B", "B", "Ni", "Ni", "Ni", "Ni", "Ni", "Ni", "Ni", "Ni", "B", "B", "B", "B", "Ni", "Ni", "Ni", "Ni", "Mo", "Mo", "Mo", "Mo", "Mo", "Mo", "Mo", "Mo", "Mo", "Mo", "Mo", "Mo", "Mo", "Mo", "Mo", "Mo", "Mo", "Mo", "Mo", "Mo", "Mo", "Mo", "Mo", "Mo", "Mo", "Mo", "Mo", "Mo", "Mo", "Mo", "Mo", "Mo", "Mo", "Mo", "Mo", "Mo"], "positions_angstrom": [[2.299, 3.397, 5.5], [1.214, 7.312, 5.5], [6.362, 3.397, 5.5], [5.277, 7.312, 5.5], [0.259, 2.906, 5.764], [-0.826, 6.822, 5.764], [4.322, 2.906, 5.764], [3.236, 6.822, 5.764], [1.258, 1.032, 5.913], [0.173, 4.948, 5.913], [5.321, 1.032, 5.913], [4.236, 4.948, 5.913], [3.277, 1.622, 6.981], [2.192, 5.538, 6.981], [7.34, 1.622, 6.981], [6.255, 5.538, 6.981], [-0.819, 3.727, 7.244], [-1.904, 7.643, 7.244], [3.244, 3.727, 7.244], [2.159, 7.643, 7.244], [1.209, 3.201, 7.56], [0.124, 7.116, 7.56], [5.272, 3.201, 7.56], [4.186, 7.116, 7.56], [1.206, 1.124, 8.609], [0.121, 5.039, 8.609], [5.269, 1.124, 8.609], [4.184, 5.039, 8.609], [3.243, 0.624, 8.866], [2.158, 4.539, 8.866], [7.306, 0.624, 8.866], [6.221, 4.539, 8.866], [3.185, 2.716, 9.126], [2.1, 6.631, 9.126], [7.248, 2.716, 9.126], [6.163, 6.631, 9.126], [1.133, 3.298, 10.223], [0.05, 7.193, 10.191], [5.186, 3.287, 10.232], [4.092, 7.196, 10.198], [2.174, 1.485, 10.467], [1.068, 5.378, 10.486], [6.224, 1.452, 10.475], [5.11, 5.333, 10.469], [0.138, 0.959, 10.715], [-0.95, 4.85, 10.727], [4.196, 0.955, 10.738], [3.089, 4.848, 10.749], [3.158, 2.785, 11.872], [2.025, 6.698, 11.845], [7.204, 2.792, 11.757], [6.049, 6.69, 11.67], [1.062, 2.279, 12.052], [-0.033, 6.192, 12.023], [5.175, 2.27, 12.065], [4.02, 6.162, 12.032], [2.161, 0.511, 12.279], [1.037, 4.382, 12.402], [6.146, 0.46, 12.334], [5.037, 4.333, 12.423], [0.075, 0.946, 13.44], [-1.069, 5.005, 13.459], [4.227, 1.128, 13.602], [2.992, 5.001, 13.601], [0.041, 3.104, 13.67], [-1.136, 7.022, 13.381], [3.966, 3.21, 14.005], [2.9, 7.048, 13.754], [1.988, 2.439, 13.868], [0.783, 6.659, 13.874], [6.244, 2.588, 13.852], [4.987, 6.546, 13.769], [3.955, 7.947, 15.663], [6.134, 9.713, 15.758], [4.693, 5.19, 15.74], [6.88, 7.035, 15.648], [9.015, 8.766, 15.8], [3.098, 10.478, 15.944], [7.673, 4.393, 15.764], [9.981, 6.161, 15.886], [10.596, 3.619, 15.912], [2.45, 8.326, 17.988], [4.678, 10.073, 18.001], [3.23, 5.758, 18.002], [5.409, 7.471, 17.929], [7.617, 9.189, 17.976], [3.886, 3.111, 18.049], [6.161, 4.877, 17.95], [8.368, 6.599, 17.979], [9.08, 3.997, 18.012], [3.934, 7.907, 20.191], [6.161, 9.647, 20.191], [4.658, 5.297, 20.191], [6.884, 7.037, 20.191], [9.11, 8.777, 20.191], [3.211, 10.517, 20.191], [7.607, 4.427, 20.191], [9.834, 6.167, 20.191], [10.557, 3.557, 20.191], [2.46, 8.342, 22.414], [4.686, 10.082, 22.414], [3.183, 5.732, 22.414], [5.409, 7.472, 22.414], [7.636, 9.212, 22.414], [3.906, 3.122, 22.414], [6.132, 4.862, 22.414], [8.359, 6.602, 22.414], [9.082, 3.992, 22.414]]}, "notes_on_the_results": {"warnings": ["By PET-MAD's energies of known phases, these two would react, by 0.11 eV an atom. This is their contact before any new phase has grown."]}, "run_times": ["search of a film's placings with PET-MAD (108 atoms): 104 s on 16 vCPUs (AMD EPYC).", "r²SCAN+rVV10 relaxation of a slab, 5 runs (36 to 108 atoms): 42 to 405 s each on 16 vCPUs (AMD EPYC, Intel Xeon)."]}